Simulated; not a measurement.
{"formula": "In2Se2S", "space_group": "I4_1md", "property": "point defect", "of": {"defect": "interstitial H"}, "method": {"name": "r²SCAN+rVV10 supercell at one k-point, searched from several starting structures in PBEsol, corrected for its size, and set against HSE06's band edges", "program": "VASP 6.6.1, with our DFT code for the band edges and the permittivity, and pydefect 0.10.1 for the correction", "known_error": "This sort of defect wasn't checked systematically, but donors' levels deeper than 0.1 eV were 0.4 eV from measured ones on average, and anion vacancies' 0.6 eV; formation energies were 0.5 eV off for Schottky and Frenkel pairs, nearly all in halides, and a like calculation of neutral oxygen vacancies was 0.8 eV off."}, "notes": ["Charges from +1 to −1 were calculated, in a supercell of 50 atoms whose images lie 12.0 Å apart. There, at one mean-value k-point, away from Γ, VASP relaxed eleven defect structures with PBEsol, and then, with r²SCAN+rVV10, the best at each charge that the defect held. A relaxation stops, often at its first step in the second functional, once it is predicted to gain under 4 meV more in the first or 8 meV in the second, and that gain is counted. One that runs out of steps may have up to 50 meV left. The size correction (after Kumagai and Oba) uses a static permittivity of 7.1 to 8.3 by axis.", "Only its likeliest places were calculated, so a lower one may have been missed. Only the nearest neighbours are listed, so longer bonds may be left out.", "The remaining notes are on the crystal's structure and ground state.", "The gap in r²SCAN+rVV10 is typically 20 to 30% too narrow, by our tests."], "caution": "Some of these results are doubtful; see the notes after them.", "structure": {"cell": {"a": 7.421, "c": 11.952}, "sites": [["In", "8b", 0, 0.2388, 0], ["Se", "8b", 0, 0.24, 0.2171], ["S", "4a", 0, 0, 0.6297]], "relaxed_in": "r²SCAN+rVV10", "starting_structure": "a calculated one from the Alexandria database"}, "values": {"host_band_gap_eV": 2.35, "stable_charges": null, "transition_levels": [{"charges": "+1/0", "above_valence_band_eV": null, "below_conduction_band_eV": null}, {"charges": "0/-1", "above_valence_band_eV": null, "below_conduction_band_eV": null}], "formation_energy_with_fermi_level_at_valence_band_top_eV": {"+1": -0.13, "0": null, "-1": 3.39}, "formation_energy_with_fermi_level_in_mid_gap_eV": null, "growth_for_these_energies": {"favours_the_defect": "most", "chemical_potentials_from_elements_at_0_K_eV": {"H": -0.71}, "in_equilibrium_with": ["H₂ gas at 1000 K and 1 bar"]}, "unpaired_electrons": {"+1": 0, "0": 1, "-1": 0}}, "ground_state": {"method": "r²SCAN+rVV10", "program": "our DFT code", "energy_above_hull_meV_per_atom": 86, "magnetic_order": "none"}, "notes_on_the_results": {"notes": ["Aligned by the mean electrostatic potential, HSE06's valence-band top lies 0.29 eV below r²SCAN+rVV10's, and its conduction-band bottom 0.24 eV above r²SCAN+rVV10's, whose gap is 1.83 eV with the supercell's settings. Unless it is said below, a deep level stays put while those edges move, so its depth changes by that edge's shift.", "The charges' crossing (+1/−1) lies 1.76 eV above the valence-band top.", "At a charge of +1, it has 1 S at 1.36 Å, and one S atom has moved 0.8 Å towards it. At a charge of −1, it has 2 In at 1.88 to 2.08 Å, and one S atom has moved 1.0 Å away from it. At a charge of 0 the defect has the localised electron. 40% of its orbital is on one In, with 30% in all on two Se and 14% on one S nearby. The In's 3 bonds to Se, of 2.56 to 2.61 Å, lengthen by 0.16 Å, and its bond to S, of 2.56 Å, lengthens by 0.35 Å. The In moves 0.47 Å relative to those neighbours.", "The following capture's numbers are only for information, and aren't settled, since the energy of one of its two charges isn't. At a charge of 0 the defect can capture a hole from the valence-band top, which frees 1.60 eV. The atoms then move, by 10.0 amu^½ Å in mass-weighted distance, and give 1.00 eV to phonons, so the emission peaks at 0.61 eV. Of that relaxation, 0.11 eV is the correction for the cell's size, mostly for the ions' polarisation beyond it. The motion and its forces are only those within the cell. By the forces that set off that motion, the phonons' mean energy is 18 meV, and so the Huang–Rhys factor is 54. That makes the band 0.32 eV wide at half its height in the cold, and 0.55 eV at 300 K. The two states' parabolas cross 0.09 eV up, which is the classical barrier to capture without light. Any error in HSE06's gap passes into these energies.", "At a charge of 0 the electron is loosely trapped. In our tests such ones came out up to 1.1 eV deeper than in HSE06, so that charge's energy and levels aren't settled. That charge may be the lowest in mid-gap, so the energy there isn't settled.", "These numbers aren't settled, and are only for information. The charges that came out stable are +1, 0 and −1. With the Fermi level at the valence-band top, the formation energy came out at 1.47 eV at a charge of 0. A localised carrier's energy is from an orbital of the distorted cell without it, and moves with its band edge from r²SCAN to HSE06. Counted from the valence-band top, the runs put the level (+1/0) at 1.60 eV and the level (0/−1) at 1.91 eV. In mid-gap the formation energy came out at 1.05 eV.", "H₂ is taken as no richer than at 1000 K and 1 bar, and all else is at 0 K. Steam and hydrogen's other gaseous compounds are counted only as solids at 0 K, so in a crystal that hydrogen reduces easily the true formation energy is higher. With the Fermi level less than 0.13 eV above the valence-band top its energy is below zero, so it would form until it had pushed the Fermi level back."]}, "run_times": {"this_property": ["Our DFT code, r²SCAN single point, 2 runs (10 atoms): 5 s (3×3×3 k-mesh) and 13 s (5×5×5 k-mesh) on 4 vCPUs (Intel Xeon).", "Our DFT code, r²SCAN single point with band energies, 4 runs (10 atoms): from 9 s (3×3×3 k-mesh, bands at 8 k-points) to 32 s (3×3×3 k-mesh, bands at 42 k-points) on 4 vCPUs (Intel Xeon), summing to 72 s.", "Our DFT code, HSE06 single point with band energies (10 atoms, 3×3×3 k-mesh, bands at 2 k-points): 61 s on 16 vCPUs (AMD EPYC).", "Our DFT code, r²SCAN DFPT Γ-point phonons, permittivity and Born charges with their ground state (10 atoms, 75 k-points, further k-points of its own for the field's response): 85 s on 4 vCPUs (AMD EPYC 9R45).", "pydefect, finite-size charge corrections, 17 runs: 2 to 4 s each on 4 vCPUs, summing to 41 s.", "Its runs, timed or not, include those on the perfect crystal, and any on an element, but not those behind its hull of competing phases."]}}